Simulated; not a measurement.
{"material": "amorphous Sb₃₁As₁₉Se₅₀", "family": "infrared chalcogenide glasses", "design": {"base": "Se", "second": "As", "second_percent": 19, "third": "Sb", "third_percent": 31, "fourth": null, "fourth_percent": 0}, "nominal_atomic_percent": {"As": 19.0, "Sb": 31.0, "Se": 50.0}, "method": "One cell of this glass, which learned potentials quenched from the melt and DFT then relaxed. One cell's values scatter about the glass's. The melts were cooled under a load, which was chosen to bring six trial glasses near their measured densities. So fast a quench leaves more disorder than a real glass has, and the composition may really crystallise or unmix. VASP then calculated the cells in r²SCAN+rVV10 at one k-point, without spin. A cell counts as relaxed if no force is over 0.15 eV/Å. A learned potential proposes how the ions follow a strain or a field, and directions in which it slides are pinned. That can leave one cell's modulus a fifth too high. The moduli are Voigt's averages, an upper bound. Neighbours are counted within 0.4 Å of the sum of their covalent radii but not across four-membered rings, and their means are over the atoms. The mean bond length averages each kind of bond's median. The formation energy is from the elements' crystals and molecules, whose runs had their own cutoff and k-meshes, with no correction. The electrons' responses are plain r²SCAN's. The spectrum is of independent electrons on a finer mesh, with the empty bands raised by HSE06's shift. Tauc's line is fitted where α is 100,000 to 400,000 per cm. The index is at 1550 nm, from that spectrum alone. The index leaves out the defects' absorption, below the Tauc gap or under 0.25 eV in r²SCAN. A nearly gapless cell's index can be a fifth from the others'.", "check_against_measurements": {"summary": "Against measurements on chalcogenide films and glasses, this method's mean error, and its root-mean-square error in a change, were: density 3% low and 4% (32 cases, and 1 with no value); Young's modulus 14% low and 20% (32 cases); index 7% high and 11% (18 cases); dielectric constant κ 4% high and 24% (8 cases, and 2 with no value); Tauc gap 22% low and 29% (27 cases). Over amorphous materials of all sorts, they were 1% high and 2% for 50 bond lengths, and 1% high and 13% for 53 coordination numbers. Between like materials the Tauc gap did no better than predicting no change. There were too few cases to judge dielectric constant κ. No formation energy or thermal conductivity was compared.", "properties": {"density": {"bar": "met", "least_change_taken_as_resolved": "10%"}, "Young's modulus": {"bar": "missed, with an error in a change of 20%, against a bar of 13% and 44% for predicting no change", "least_change_taken_as_resolved": "22%"}, "refractive index": {"bar": "missed, with an error in a change of 11%, against a bar of 3.5% and 22% for predicting no change", "least_change_taken_as_resolved": "13%"}, "mean bond length": {"bar": "missed, with an error in a change of 2.7% among films, against a bar of 2% and 22% for predicting no change", "least_change_taken_as_resolved": "4%"}, "mean coordination number": {"bar": "missed, with an error in a change of 13% (15% among films), against a bar of 10% and 69% for predicting no change", "least_change_taken_as_resolved": "17%"}}, "failed": {"Tauc gap, between like materials": "an error in a change of 29%, against a bar of 9% and 24% for predicting no change"}}, "atoms_in_the_cell": {"As": 19, "Sb": 31, "Se": 50}, "density_g_per_cm3": 5.063, "youngs_modulus_gpa": 17.362, "mean_coordination": 2.6, "mean_bond_length_angstrom": 2.599, "formation_energy_ev_per_atom": -0.099, "refractive_index": 3.45, "tauc_gap_ev": 1.091, "bulk_modulus_gpa": 17.134, "shear_modulus_gpa": 6.522, "hse06_gap_between_levels_at_gamma_ev": 0.913, "failures": ["It gave no response to a field. The electrons didn't reach self-consistency."], "structure_from_the_learned_potential": {"cubic_cell_side_angstrom": 14.325, "positions_angstrom": {"As": [[9.529, 4.876, 9.713], [7.634, 3.489, 1.757], [0.643, 10.537, 12.358], [8.5, 1.695, 9.719], [2.799, 9.315, 12.362], [8.487, 13.958, 1.15], [8.562, 1.504, 2.764], [4.998, 3.535, 1.44], [11.756, 7.277, 8.597], [0.608, 1.333, 1.188], [9.665, 6.314, 7.633], [7.358, 0.602, 4.605], [7.361, 0.915, 11.738], [0.73, 3.591, 2.249], [9.625, 9.576, 9.927], [6.384, 9.187, 11.938], [8.172, 7.908, 8.818], [10.102, 12.743, 2.519], [10.088, 11.232, 8.108]], "Sb": [[9.398, 13.233, 5.162], [13.478, 13.049, 4.375], [13.752, 6.195, 7.064], [11.183, 2.065, 3.705], [12.085, 9.916, 6.861], [3.133, 0.472, 1.545], [5.58, 13.312, 8.957], [3.58, 9.235, 0.607], [1.284, 2.535, 13.255], [9.386, 2.871, 13.949], [8.046, 5.427, 3.844], [10.53, 9.671, 0.662], [0.471, 2.523, 5.84], [6.974, 6.623, 0.104], [4.938, 5.276, 10.907], [2.158, 0.3, 10.985], [3.317, 9.931, 5.911], [10.123, 13.181, 11.27], [0.868, 9.794, 3.089], [7.325, 2.601, 6.427], [10.989, 7.516, 4.475], [5.551, 7.439, 7.42], [5.49, 12.941, 3.903], [1.944, 6.898, 8.848], [3.394, 2.843, 8.589], [13.706, 9.453, 10.19], [12.832, 5.213, 13.835], [7.248, 9.375, 3.483], [13.908, 8.569, 13.879], [2.19, 13.344, 7.067], [14.244, 12.932, 13.512]], "Se": [[4.388, 7.666, 9.893], [13.098, 10.339, 1.38], [2.512, 4.057, 6.475], [10.21, 5.237, 13.453], [6.02, 4.424, 5.042], [0.285, 7.127, 10.993], [10.445, 7.321, 1.946], [11.743, 12.442, 9.38], [4.586, 0.269, 6.88], [9.645, 3.426, 5.747], [8.177, 14.038, 8.389], [6.142, 6.882, 2.557], [10.624, 1.425, 10.847], [2.694, 12.471, 9.615], [12.754, 4.317, 1.942], [6.419, 12.777, 1.466], [7.652, 10.839, 10.709], [13.6, 7.053, 4.601], [7.573, 9.176, 14.107], [2.1, 11.389, 1.494], [1.496, 14.12, 4.308], [13.915, 14.223, 11.31], [2.683, 13.394, 13.191], [8.035, 6.516, 10.799], [4.528, 1.881, 14.116], [11.742, 5.554, 10.29], [1.876, 7.713, 1.998], [5.226, 10.062, 7.615], [1.747, 4.705, 0.331], [0.7, 0.982, 7.968], [12.092, 0.595, 5.677], [7.832, 7.952, 5.519], [12.854, 3.814, 7.101], [2.457, 4.369, 10.62], [7.339, 3.245, 12.399], [5.207, 0.954, 10.68], [1.24, 9.384, 8.344], [11.452, 12.456, 13.325], [7.315, 11.593, 5.263], [13.879, 11.818, 6.68], [4.699, 10.08, 3.606], [5.554, 4.382, 8.479], [4.691, 10.885, 12.381], [13.139, 3.039, 12.556], [4.036, 2.33, 3.257], [11.744, 0.09, 1.943], [3.211, 7.349, 5.992], [11.494, 8.545, 12.844], [11.037, 10.121, 4.501], [4.573, 6.791, 13.571]]}}, "structure_relaxed_by_dft": {"cubic_cell_side_angstrom": 14.422, "positions_angstrom": {"As": [[9.762, 4.768, 9.575], [7.776, 3.409, 1.793], [0.853, 10.45, 12.638], [8.304, 1.699, 9.786], [2.934, 9.14, 12.642], [8.595, 13.953, 1.201], [8.581, 1.398, 2.841], [5.166, 3.521, 1.631], [12.066, 7.235, 8.677], [0.593, 1.697, 1.452], [9.913, 6.397, 7.664], [7.22, 0.553, 4.612], [7.122, 0.985, 11.825], [0.841, 4.115, 2.107], [9.723, 9.494, 10.035], [6.435, 9.056, 11.975], [8.283, 7.849, 8.891], [10.215, 12.817, 2.658], [9.977, 11.221, 8.255]], "Sb": [[9.319, 13.402, 5.28], [13.336, 13.145, 4.559], [13.985, 6.257, 6.946], [11.184, 2.123, 3.585], [12.185, 10.126, 7.096], [3.084, 0.642, 1.674], [5.372, 13.292, 9.197], [3.859, 9.233, 0.768], [1.096, 2.543, 13.374], [9.388, 2.862, 13.985], [8.335, 5.322, 3.935], [10.68, 10.639, 0.112], [0.503, 2.487, 5.761], [7.009, 6.382, 14.374], [4.973, 5.302, 10.855], [1.96, 0.289, 11.051], [3.198, 10.201, 5.528], [9.732, 13.328, 11.425], [1.171, 9.754, 3.269], [7.269, 2.568, 6.435], [11.148, 7.617, 4.57], [5.502, 7.848, 7.435], [5.583, 12.552, 3.825], [1.97, 7.062, 8.886], [3.362, 2.911, 8.528], [13.882, 9.505, 10.434], [12.824, 5.261, 13.793], [7.916, 8.952, 3.025], [13.924, 8.805, 14.36], [2.065, 13.285, 7.099], [0.512, 12.802, 13.931]], "Se": [[4.396, 7.782, 9.959], [12.914, 10.665, 1.473], [2.45, 4.129, 6.421], [10.18, 5.274, 13.671], [6.14, 4.481, 4.998], [0.366, 7.155, 11.078], [10.243, 7.797, 2.13], [11.449, 12.449, 9.7], [4.556, 14.343, 6.949], [9.604, 3.457, 5.816], [8.033, 14.083, 8.516], [6.387, 6.805, 2.48], [10.419, 1.436, 10.934], [2.58, 12.548, 9.732], [12.89, 4.638, 1.925], [6.489, 12.84, 1.361], [7.809, 10.755, 10.887], [13.817, 7.375, 4.595], [7.786, 8.854, 14.003], [2.431, 11.386, 1.573], [1.346, 13.866, 4.325], [14.002, 13.963, 11.721], [2.91, 13.62, 13.256], [8.204, 6.286, 10.748], [4.49, 1.99, 14.328], [11.995, 5.399, 10.257], [2.263, 7.668, 2.139], [5.356, 10.348, 7.543], [1.593, 4.919, 14.366], [0.679, 1.0, 7.931], [12.119, 0.84, 5.654], [8.1, 7.846, 5.352], [12.902, 3.959, 6.642], [2.486, 4.371, 10.621], [7.231, 3.299, 12.558], [4.978, 1.065, 10.746], [1.227, 9.536, 8.486], [11.387, 12.896, 13.385], [7.613, 11.491, 5.071], [13.478, 12.385, 7.129], [5.024, 9.934, 3.638], [5.451, 4.499, 8.369], [4.768, 10.781, 12.422], [13.013, 2.933, 12.743], [4.187, 2.314, 3.427], [11.867, 0.046, 1.996], [3.159, 7.67, 6.015], [11.739, 8.808, 12.911], [11.203, 10.228, 4.725], [4.62, 6.7, 13.587]]}}, "run_times": ["melt and quench on a learned NEP in LAMMPS, and an anneal on PET-MAD-S 1.6, 6 runs (100 atoms): 1,174 to 1,238 s each on 4 vCPUs (AMD EPYC).", "r²SCAN+rVV10 relaxation in VASP, 6 runs (100 atoms): 496 to 971 s each on 16 vCPUs (AMD EPYC, Intel Xeon).", "r²SCAN response to a field in VASP, with no result: 7,805 s on 16 vCPUs (AMD EPYC).", "r²SCAN+rVV10 elastic constants in VASP, 6 runs (100 atoms): 803 to 1,660 s each on 16 vCPUs (AMD EPYC, Intel Xeon).", "HSE06 levels in VASP, 4 runs (100 atoms): 184 to 259 s each on 16 vCPUs (AMD EPYC, Intel Xeon).", "r²SCAN optical spectrum in VASP, 4 runs (100 atoms): 326 to 709 s each on 16 vCPUs (AMD EPYC, Intel Xeon).", "r²SCAN response to a field in VASP, 3 runs (100 atoms): 2,369 to 5,423 s each on 16 vCPUs (AMD EPYC).", "r²SCAN+rVV10 force constants in VASP, 2 runs (100 atoms): 529 to 583 s each on 16 vCPUs (AMD EPYC)."]}